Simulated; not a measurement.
{"formula": "RbBa2V2F11", "space_group": "I4/mmm", "property": "Bader charges", "method": {"name": "r²SCAN+U (U = 1 eV on V), with Bader's analysis of the density", "program": "our DFT code", "known_error": "In our tests on over 100 crystals, our DFT code's and VASP's mean charges of an element differed by 0.01 e in the median, and by about 0.3 e at most, in perchlorates, where our DFT code's match a calculation with all the electrons."}, "notes": ["A Bader charge is not an oxidation state: in a salt it's usually smaller, and in an alloy it also counts how the atoms share the space.", "Our own script averages the atoms' charges, and gives any maximum of the density on a bond between two like atoms of a non-metal or metalloid to those atoms.", "The remaining notes are on the crystal's structure and ground state.", "In our tests on five chlorides and bromides, the gap in r²SCAN with a U was up to 1.5 eV too narrow. We have tested no fluoride, whose gap may be several eV too narrow.", "r²SCAN+U can choose the wrong magnetic order, or give one to a crystal that really has none."], "structure": {"cell": {"a": 5.852, "c": 15.851}, "sites": [["Rb", "2a", 0, 0, 0], ["Ba", "4d", 0, 0.5, 0.25], ["V", "4e", 0, 0, 0.3772], ["F", "2b", 0, 0, 0.5], ["F", "4e", 0, 0, 0.2519], ["F", "16m", 0.2312, 0.2312, 0.3681]], "relaxed_in": "r²SCAN+U (U = 1 eV on V)", "starting_structure": "a calculated one, made by putting other elements into a structure from the Materials Project or the Crystallography Open Database and relaxing it with the learned potential PET-OMat"}, "values": {"mean_charges_e": {"Rb": 0.94, "Ba": 1.74, "V": 2.1, "F": -0.78}, "mean_basin_volumes_Å3": {"Rb": 28.6, "Ba": 22.6, "V": 7.7, "F": 15.1}}, "ground_state": {"method": "r²SCAN+U", "program": "our DFT code", "energy_above_hull_meV_per_atom": 17, "magnetic_order": "antiferromagnetic"}, "notes_on_the_results": {"notes": ["The basins leave out 6% of the cell, where the density is under 0.001 electrons per bohr³."]}, "run_times": {"this_property": ["Our DFT code, r²SCAN+U single point with Bader charges (16 atoms, 147 k-points, spin-polarised): 38 s on 16 vCPUs (AMD EPYC)."]}}